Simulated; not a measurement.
{"formula": "Ca3AgSn", "space_group": "Cmcm", "property": "orbital make-up of the electronic states", "method": {"name": "r²SCAN, with Löwdin's projections of the states", "program": "our DFT code", "known_error": "In our tests on 61 crystals, our DFT code and VASP agreed within 0.05 eV on a centre and 1 point on a share nine times in ten, but another choice of orbitals often changes a share by 10 to 60% of itself, and typically moves a centre by 0.1 eV, or by 0.3 for an early metal's d and 0.7 for a metal's p."}, "notes": ["Our DFT code projects the states on free atoms' orbitals, made orthogonal by Löwdin's method, and our own script averages over energy, so counts and shares are approximate.", "A shell's centre is the mean energy of the middle 80% of its filled states, over all its element's atoms, and its marks are the means around their 10% and 90% points. Its count includes its share of the bonds, so a formally empty shell has one too.", "Energies are from the Fermi level, and states are counted down to −12 eV, or −17 for Sn 5s and Sn 5p. A shell may have gaps between its marks, so its centre is a mean and needn't be a level. Weight in a distant band can pull a mark far out, and the centre too.", "Densities of states are of both spins, and are converged to about 5%, except beside narrow peaks and in dips. Those at the Fermi level are averaged over about 0.1 eV, so beside a steep edge they take in its tail.", "The rest of the states lies in shells that aren't named, such as most elements' outer s, or in no orbital, as between the atoms. Most metals' empty p shells aren't projected on, so their neighbours' counts and shares take in part of that weight.", "The empty d shell of Ca is projected on for the shares, and not for the counts.", "The d shell of Ca is wide enough to take in part of the neighbours' states, so its weight at the Fermi level can be too high.", "These states are calculated without spin–orbit coupling, which would split Sn 5p."], "values": {"filled_shells": {"Ag 4d": {"electrons_per_atom": 9.9, "centre_eV": -4.71, "lower_mark_eV": -4.8, "upper_mark_eV": -4.6}, "Sn 5s": {"electrons_per_atom": 1.7, "centre_eV": -7.09, "lower_mark_eV": -7.6, "upper_mark_eV": -4.1}, "Sn 5p": {"electrons_per_atom": 4.3, "centre_eV": -1.59, "lower_mark_eV": -3.5, "upper_mark_eV": -0.5}}, "states_at_the_fermi_level_per_eV_per_atom": 0.39, "mean_states_per_eV_per_atom_in_ranges_from_the_fermi_level": {"−1.5 to 0 eV": 0.6, "−0.3 to 0 eV": 0.49, "0 to 0.3 eV": 0.35, "0 to 1.5 eV": 0.56}, "shares_at_the_fermi_level_percent": {"Ca 3d": 50, "Sn 5p": 17, "Ag 4d": 1, "Sn 5s": 1, "the rest": 31}, "states_at_the_fermi_level_per_eV_per_atom_of_its_element": {"Ca 3d": 0.32, "Ag 4d": 0.022, "Sn 5s": 0.014, "Sn 5p": 0.32}}, "structure": {"cell": {"a": 5.389, "b": 20.609, "c": 5.395}, "sites": [["Ca", "4c", 0, 0.0751, 0.25], ["Ca", "4c", 0, 0.2499, 0.25], ["Ca", "4c", 0, 0.425, 0.25], ["Ag", "4c", 0, 0.6568, 0.25], ["Sn", "4c", 0, 0.8393, 0.25]], "relaxed_in": "r²SCAN", "starting_structure": "a calculated one from the Alexandria database"}, "ground_state": {"method": "r²SCAN", "program": "our DFT code", "energy_above_hull_meV_per_atom": 113, "magnetic_order": "none"}, "notes_on_the_results": {"notes": ["Within 1.5 eV of the Fermi level the density of states, per eV and atom and averaged over about 0.1 eV, is highest (0.85) at the upper end of that range. Within 1.5 eV of the Fermi level it is lowest (0.32) at +0.30 eV."]}, "run_times": {"this_property": ["Our DFT code, r²SCAN single point with density of states, 2 runs (10 atoms, 7×7×7 k-mesh, 2,028-point k-mesh for the density of states): 44 to 49 s each on 16 vCPUs (AMD EPYC).", "Of these, the runs added for the analysis of the shells (methods run: r²SCAN) used 12 vCPU-minutes.", "Of these, the runs added for the analysis of the Fermi level (methods run: r²SCAN) used 13 vCPU-minutes.", "A calculation may also rest on runs that weren't added for it."]}}